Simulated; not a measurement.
{"formula": "Al2Si2O7", "space_group": "C2/c", "property": "point defect", "of": {"defect": "N on O's site", "site": ["O", "8f", 0.2192, 0.2685, 0.366]}, "method": {"name": "r²SCAN supercell at one k-point, searched from several starting structures in PBEsol, relaxed in VASP, given its energies by single points in our DFT code, corrected for its size, and set against HSE06's band edges", "program": "VASP 6.6.1 for the supercells' structures, with our DFT code for their energies, our DFT code for the band edges and the permittivity, and pydefect 0.10.1 for the correction", "known_error": "Twenty-four acceptors' levels were 0.26 eV from measured ones on average, and mostly too deep; formation energies were 0.5 eV off for Schottky and Frenkel pairs, nearly all in halides, and a like calculation of neutral oxygen vacancies was 0.8 eV off. All those tests but the oxygen vacancies' had VASP's energies for the supercells, and not our DFT code's. The cells weren't relaxed again in our DFT code, which would usually change the energies only slightly. A capture's relaxation and emission peak are more sensitive to that."}, "notes": ["The remaining notes are on the crystal's structure and ground state.", "The gap in r²SCAN is typically 20 to 30% too narrow, by our tests."], "caution": "Some of these results are doubtful; see the notes after them.", "structure": {"cell": {"a": 6.91, "b": 7.656, "c": 9.4, "beta": 111.5}, "sites": [["Al", "8f", 0.1753, 0.0743, 0.4782], ["Si", "8f", 0.2386, 0.2533, 0.7953], ["O", "4e", 0, 0.6817, 0.25], ["O", "8f", 0.1078, 0.0901, 0.1055], ["O", "8f", 0.2144, 0.4209, 0.106], ["O", "8f", 0.2192, 0.2685, 0.366]], "relaxed_in": "r²SCAN", "starting_structure": "a calculated one from the Materials Project"}, "values": {"host_band_gap_eV": 7.19, "stable_charges": [0, -1], "further_charges_may_be_stable": true, "transition_levels": [{"charges": "0/-1", "above_valence_band_eV": 2.97, "below_conduction_band_eV": 4.21}], "formation_energy_with_fermi_level_at_valence_band_top_eV": {"0": 2.68, "-1": 5.65}, "formation_energy_with_fermi_level_in_mid_gap_eV": 2.05, "growth_for_these_energies": {"favours_the_defect": "most", "chemical_potentials_from_elements_at_0_K_eV": {"N": -1.03, "O": -3.68}, "in_equilibrium_with": ["the phases into which the crystal would decompose, in its place", "N₂ gas at 1000 K and 1 bar", "solid SiO₂ from the Materials Project", "solid Si₂ON₂ from the Materials Project"]}, "unpaired_electrons": {"0": 1, "-1": 0}, "capture_of_a_carrier": {"charge_before": 0, "captures": "electron", "zero_phonon_line_eV": 4.22, "relaxation_energy_eV": 1.38, "mean_phonon_energy_meV": 90, "huang_rhys_factor": null, "classical_barrier_to_nonradiative_capture_eV": null, "emission_peak_if_radiative_eV": 2.84, "emission_width_at_300_K_eV": 0.86}}, "ground_state": {"method": "r²SCAN", "program": "our DFT code", "energy_above_hull_meV_per_atom": 8, "magnetic_order": "none"}, "notes_on_the_results": {"notes": ["Charges from +1 to −1 were calculated, in a supercell of 88 atoms whose images lie 9.5 Å apart. There, at one mean-value k-point, away from Γ, VASP relaxed ten defect structures with PBEsol, and then, with r²SCAN, the best at each charge that the defect held. A relaxation stops, often at its first step in the second functional, once it is predicted to gain under 4 meV more in the first or 8 meV in the second, and that gain is counted. One that runs out of steps may have up to 50 meV left. The size correction (after Kumagai and Oba) uses a static permittivity of 5.7 to 7.1 by axis. Of three sites it is on the one that is lowest at a charge of −1, by 0.01 and 0.84 eV in PBEsol. Its other charges were started only there, and on another site its levels may differ. Of the four sites that O has, only three were calculated.", "Aligned by the mean electrostatic potential, HSE06's valence-band top lies 0.89 eV below r²SCAN's, and its conduction-band bottom 0.22 eV above r²SCAN's, whose gap is 6.07 eV with the supercell's settings. Unless it is said below, a deep level stays put while those edges move, so its depth changes by that edge's shift.", "The formation energies and levels are from single points in our DFT code with r²SCAN, at the same k-point, on the structures that VASP relaxed: the perfect cell's and the defect's at charges of +1, 0 and −1. The elements' energies are our DFT code's too, as the chemical potentials are. The structures, the spins, the orbitals that decide which states count and the relaxation that follows a capture are VASP's. So are r²SCAN's own gap and band edges above.", "At a charge of −1, it has 1 Si at 1.64 Å and 2 Al at 1.79 to 1.84 Å, where O had 1 Si at 1.65 Å and 2 Al at 1.83 to 1.91 Å. At a charge of 0, with one unpaired electron and 78% of the atoms' spin on one N, it has 1 Si at 1.72 Å and 2 Al at 1.89 to 1.94 Å, where O had 1 Si at 1.65 Å and 2 Al at 1.83 to 1.91 Å. At a charge of +1, it has 1 Si at 1.71 Å and 2 Al at 1.91 to 1.95 Å, where O had 1 Si at 1.65 Å and 2 Al at 1.83 to 1.91 Å.", "These energies put the crystal 8 meV per atom above its competing phases of other formulas, which is within the functional's error, so it is taken as level with them, which narrows the chemical potentials' range or fixes them.", "At a charge of 0 the defect can capture an electron from the conduction-band bottom, which frees 4.22 eV. The atoms then move, by 1.4 amu^½ Å in mass-weighted distance, and give 1.38 eV to phonons, so the emission peaks at 2.84 eV. Of that relaxation, 0.43 eV is the correction for the cell's size, mostly for the ions' polarisation beyond it. The motion and its forces are only those within the cell. By the forces that set off that motion, the phonons' mean energy is 90 meV. That makes the band 0.83 eV wide at half its height in the cold, and 0.86 eV at 300 K. The classical barrier to capture and the Huang–Rhys factor are too sensitive to the small forces that were left on the initial structure to be given. Any error in HSE06's gap passes into these energies. Stiff modes rule the phonons' mean energy, so a Huang–Rhys factor made from it would be a lower bound. In our tests in GaN, this method's emission peaks were 0.15 to 0.9 eV too low.", "At a charge of +1, but for the move of the valence-band top to HSE06's, holes are bound hardly more deeply than in the perfect crystal, if at all, and may lie on the host. So that charge isn't counted. Whether a charge more positive than 0 is stable isn't known, since that turns on an energy that this method can't give.", "These numbers aren't settled, and are only for information. With the Fermi level at the valence-band top, the formation energy came out at 2.50 eV at a charge of +1. Counted from the valence-band top, the runs put the level (+1/0) at 0.18 eV.", "N₂ and O₂ are taken as no richer than at 1000 K and 1 bar, and all else is at 0 K. With the Fermi level less than 1.54 eV below the conduction-band bottom its energy is below zero, so it would form until it had pushed the Fermi level back.", "Only the nearest neighbours are listed, so longer bonds may be left out. HSE06 often makes so wide a gap too narrow, by a few tenths of an eV or, in the widest, by over 2 eV, so levels may lie further from one edge or both than is given, and one just inside the true gap may be missed. The edges' error also passes into the formation energies of charged states, and of those with a shallow or localised carrier."]}, "run_times": {"this_property": ["Our DFT code, r²SCAN single point, 5 runs: from 8 s (22 atoms, 45 k-points) to 36 s (88 atoms, 1 k-point, spin-polarised) on 4 vCPUs, summing to 1.9 min.", "Our DFT code, HSE06 single point (22 atoms, 30 k-points): 32 s on 16 vCPUs (AMD EPYC).", "Our DFT code, r²SCAN single point with band energies (22 atoms, 108 k-points, bands at 4 k-points): 6 s on 16 vCPUs (AMD EPYC).", "Our DFT code, r²SCAN DFPT Γ-point phonons, permittivity and Born charges with their ground state (22 atoms, 45 k-points, further k-points of its own for the field's response): 4 s on one H100 GPU.", "pydefect, finite-size charge corrections, 12 runs: 2 to 3 s each on 4 vCPUs (AMD EPYC), summing to 27 s.", "Its runs, timed or not, include those on the perfect crystal, and any on an element, but not those behind its hull of competing phases."]}}